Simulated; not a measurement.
{"formula": "BaC8", "space_group": "Fddd", "property": "band gap", "method": {"name": "HSE06, without phonons or spin–orbit coupling", "program": "dft", "known_error": "In our tests HSE06 closed several narrow gaps, of up to 0.3 eV, and an optical one of 0.75 eV. A zero can also be false where the real crystal has a lower symmetry."}, "structure": {"origin_choice": 2, "cell": {"a": 4.969, "b": 8.61, "c": 20.711}, "sites": [["Ba", "8a", 0.125, 0.125, 0.125], ["C", "32h", 0.1247, 0.2918, 0], ["C", "32h", 0.1246, 0.2916, 0.7475]], "relaxed_in": "r²SCAN", "starting_structure": "a calculated one from the Open Quantum Materials Database"}, "values": {"band_gap_eV": 0.0}, "ground_state": {"method": "r²SCAN", "program": "dft", "energy_above_hull_meV_per_atom": 0, "band_gap_eV": 0.0, "magnetic_order": "none"}, "run_times": {"this_property": ["HSE06 single point with band energies (18 atoms, 96 k-points, bands at 4 k-points): 27 s on 16 vCPUs (AMD EPYC)."]}}